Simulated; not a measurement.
{"formula": "AgAuI2Cl2", "space_group": "C2/c", "property": "refractive index and optical absorption", "method": {"name": "r²SCAN+rVV10 by independent particles, moved to HSE06's gap, without excitons, local fields, phonons or spin–orbit coupling", "program": "dft", "known_error": "In our tests on 54 crystals with direct gaps over 1.2 eV, it missed the refractive index measured below the gap by 3% on average, while Abbe numbers were about a quarter too high, and absorption near the edge was often only half the measured."}, "notes": ["Local fields would lower the index and the absorption most for light polarised perpendicular to its layers. In our tests on four layered semiconductors, that index less the one within the layers was 0.2 to 0.6 too high, so a large birefringence may be half the real one, and a small one many times too small or of the wrong sign. If p, d or f levels of Au and I form a band edge, spin–orbit coupling mixes them, which can brighten a weak or forbidden transition, though not one that parity forbids.", "The onsets share the error of HSE06's gap. In our one test on a compound with trivalent Cu, Ag or Au, the mixed-valent AgO, HSE06's gap was a few tenths of an eV narrower than the measured one, though it often overstates other metals' gaps between d levels.", "Coordinates of k are in the reciprocal axes of the conventional cell.", "The remaining notes are on the crystal's structure and ground state.", "r²SCAN+rVV10 puts Cu's and Ag's filled d levels too high, so such a compound's gap is typically 1 to 2 eV too narrow, and can close."], "caution": "Some of these results are doubtful; see the notes after them.", "structure": {"cell": {"a": 13.252, "b": 4.388, "c": 13.389, "beta": 114.53}, "sites": [["Ag", "4e", 0, 0.4456, 0.25], ["Au", "4a", 0, 0, 0], ["I", "8f", 0.1433, 0.3597, 0.6551], ["Cl", "8f", 0.1124, 0.0243, 0.4057]], "relaxed_in": "r²SCAN+rVV10", "starting_structure": "a calculated one, made by putting other elements into a structure from the Materials Project or the Crystallography Open Database and relaxing it with the learned potential PET-OMat"}, "values": {"refractive_index_at_long_wavelengths": 2.86, "electronic_permittivity": 8.18, "refractive_index_at_589_nm": 4.17, "refractive_index_at_589_nm_by_polarisation": {"at 12° from a": 2.89, "along b": 4.31, "at 36° from c": 5.03}, "birefringence_at_long_wavelengths": 0.696, "birefringence_at_589_nm": 2.146, "abbe_number": null, "onset_of_direct_absorption_at_1_per_μm_eV": 1.67, "onset_above_band_gap_eV": 0.18, "onset_of_direct_absorption_at_10_per_μm_eV": 1.8, "direct_absorption_at_589_nm_per_μm": 47, "efficiency_of_an_ideal_solar_cell_0.5_μm_thick_by_direct_absorption_percent": 25.4}, "ground_state": {"method": "r²SCAN+rVV10", "program": "dft", "energy_above_hull_meV_per_atom": 5, "magnetic_order": "none"}, "notes_on_the_results": {"notes": ["Every transition is moved up by 0.66 eV, which makes the least direct gap 1.67 eV, as in HSE06. The band gap in HSE06 is 1.50 eV, and without phonons nothing is absorbed between the two.", "The transition across r²SCAN+rVV10's least direct gap, at a point near k = (0, 0.55, 0), is weak: its Kane energy 2|p|²/m is 0.29 eV, as a mean over polarisations. The first transition at that point whose mean Kane energy is 1 eV or more lies 0.59 eV higher.", "The polarisations' onsets lie close together: their spread, from where one reaches 1 per μm to where all do, is 0.05 eV.", "Up to 9 eV, the mean ε₂, smoothed by 0.1 eV, has peaks of 19 at 2.2 eV, 1.3 at 4.2 eV and 5.4 at 5.6 eV.", "Light of 589 nm lies above the direct gap, so the index there is the real part of a complex one, which we haven't tested and which can change fast with the wavelength. The mean index doesn't rise from 656 nm to 486, where it is 4.46 and 2.07, so it has no Abbe number.", "Sunlight (AM1.5G) offers 29.1 mA/cm² above the band gap of 1.50 eV, of which a film 500 nm thick on a mirror, with no reflection at its front, absorbs 23.1 by direct transitions. With only the radiative loss of a perfect absorber with that gap, a film's efficiency would be 25.4%.", "Spin–orbit coupling, which is left out, narrows the least direct gap by 0.15 eV, and may move the onsets by as much.", "In hindsight, the test on AgO probably shows no error of HSE06's."]}, "run_times": {"this_property": ["HSE06 single point with band energies (12 atoms, 40 k-points, bands at 7 k-points): 38 s on 16 vCPUs (Intel Xeon).", "r²SCAN+rVV10 single point with independent-particle optics (12 atoms, 120 k-points, 60-point k-mesh for the optics, 149 bands, k·p interpolation between the k-points): 43 s on 16 vCPUs (Intel Xeon).", "r²SCAN+rVV10 single point with independent-particle optics (12 atoms, 120 k-points, 1 k-point for the optics, 20 empty bands): 38 s on 16 vCPUs (Intel Xeon).", "Together these used 32 vCPU-minutes."]}}